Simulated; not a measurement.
{"material": "amorphous In₁₁Se₅₀Te₃₉", "family": "infrared chalcogenide glasses", "design": {"base": "Se", "second": "In", "second_percent": 11, "third": "Te", "third_percent": 39, "fourth": null, "fourth_percent": 0}, "nominal_atomic_percent": {"In": 11.0, "Se": 50.0, "Te": 39.0}, "method": "A learned potential (a NEP) made 4 melts of about 100 atoms at 1400 K. The DFT code then cooled them on r²SCAN+rVV10's own forces, from 1200 to 300 K at 14 K/ps under 0.3 GPa, at Γ, with large-core PAW datasets, a cutoff of 300 eV, a smearing of 0.15 eV, steps of 10 fs and a loose convergence of the electrons. It then relaxed the atoms and the volume at 0 K, with its usual datasets. The load was chosen to bring six trial glasses near their measured densities when a learned potential cooled them. So fast a quench leaves more disorder than a real glass has, and the composition may really crystallise or unmix. The DFT code calculated the cells in r²SCAN+rVV10 at Γ, without spin. A cell counts as relaxed if no force is over 0.15 eV/Å. A learned potential proposes how the ions follow a strain or a field, and directions in which it slides are pinned. That can leave one cell's modulus a fifth too high. The moduli are Voigt's averages, an upper bound. Neighbours are counted within 0.4 Å of the sum of their covalent radii but not across four-membered rings, and their means are over the atoms. The mean bond length averages each kind of bond's median. The formation energy is from the elements' crystals, in the same build and at the same cutoff but on their own k-meshes, with no correction. The electrons' responses are plain r²SCAN's. ε∞ and the Born charges are by perturbation theory, on a shifted 2×2×2 mesh. The spectrum is the DFT code's, of independent electrons on a 2×2×2 mesh, with the empty bands raised by HSE06's shift. Tauc's line is fitted where α is 100,000 to 400,000 per cm. The index is at 1550 nm, from that spectrum alone. The index leaves out the defects' absorption, below the Tauc gap or under 0.25 eV in r²SCAN. From that cut up to the foot of the range of Tauc's fit, or to 0.2 eV above the cut if that is higher, ε₂ is capped by a curve of Tauc's form, (1 − cut/E)², which is scaled to meet the spectrum there, so that ε₂ falls to zero with no step. That shape is a choice. The index's standard error holds the cut and the cap still. A nearly gapless cell's index can be a fifth from the others'. In plain r²SCAN the mean gap of the cells is 0.79 eV at Γ, but 0.68 eV on the spectrum's mesh, so a gap at Γ can overstate a cell's band gap.", "check_against_measurements": "None of these values has been checked against measurements.", "density_g_per_cm3": {"mean": 5.228, "standard_error": 0.027, "cells": 4}, "youngs_modulus_gpa": null, "refractive_index": {"mean": 3.5, "standard_error": 0.045, "cells": 4}, "static_dielectric_constant": {"mean": 23.187, "standard_error": 1.062, "cells": 4}, "tauc_gap_ev": {"mean": 0.971, "standard_error": 0.017, "cells": 4}, "mean_coordination": {"mean": 2.492, "standard_error": 0.017, "cells": 4}, "mean_bond_length_angstrom": {"mean": 2.635, "standard_error": 0.002, "cells": 4}, "formation_energy_ev_per_atom": {"mean": -0.086, "standard_error": 0.008, "cells": 4}, "reuss_lower_bound_on_youngs_modulus_gpa": null, "neighbours": {"In": {"Se": {"number": 3.909, "median_distance_angstrom": 2.629}, "Te": {"number": 0.386, "median_distance_angstrom": 2.882}}, "Se": {"In": {"number": 0.864, "median_distance_angstrom": 2.629}, "Se": {"number": 0.372, "median_distance_angstrom": 2.364}, "Te": {"number": 0.975, "median_distance_angstrom": 2.598}}, "Te": {"In": {"number": 0.11, "median_distance_angstrom": 2.882}, "Se": {"number": 1.252, "median_distance_angstrom": 2.598}, "Te": {"number": 0.981, "median_distance_angstrom": 2.82}}}, "spectrum": {"note": "Near and below the gap it includes the defect states that so fast a quench leaves. There one cell's transition can dominate, and so coarse a mesh can exaggerate it.", "photon_energy_ev": [0.5, 1.0, 1.5, 2.0, 2.5, 3.0, 3.5, 4.0], "epsilon_2": [0.0, 0.364, 4.537, 9.816, 12.363, 13.336, 12.326, 10.08]}, "each_cells_hse06_gap_between_levels_at_gamma_ev": [0.892, 1.212, 1.242, 1.206], "hse06_shift_of_the_spectrum_ev": 0.392, "each_cells_refractive_index": [3.54, 3.362, 3.547, 3.548], "notes_on_the_results": {"why_null": "Values of youngs_modulus_gpa and reuss_lower_bound_on_youngs_modulus_gpa that aren't known to be sound are left out.", "remarks": ["HSE06's highest filled and lowest empty levels at Γ may be a defect's.", "HSE06's shift is how much further apart it puts the six levels on each side of the gap, on average, than r²SCAN does.", "Tauc's line is fitted to the cells' mean r²SCAN spectrum of independent electrons, raised by HSE06's shift, where α is 100,000 to 400,000 cm⁻¹.", "The cells that have a spectrum have a mean density of 5.228 g/cm³.", "The index depends on the place and the shape of its cut. With a linear ramp from 0.2 eV below the cut to 0.2 eV above it, in place of the cap, it would be 3.512."]}, "run_times": ["melt and quench on a learned NEP in LAMMPS, and an anneal on PET-MAD-S 1.6, of which only 4 hot melts are used here, 6 runs (97 to 103 atoms): 929 to 1,430 s each on 4 vCPUs (AMD EPYC).", "r²SCAN+rVV10 dynamics in the DFT code, for one of a quench's four stages, 16 runs (97 to 103 atoms): 185 to 295 s each on one H100.", "r²SCAN+rVV10 relaxation, 4 runs (97 to 103 atoms): 153 to 240 s each on 8 vCPUs (Intel Xeon).", "r²SCAN optical spectrum and HSE06 levels in the DFT code, 4 runs (97 to 103 atoms): 325 to 616 s each on 16 vCPUs (Intel Xeon).", "r²SCAN+rVV10 elastic constants in the DFT code, with the ions' moves proposed by the learned potential PET-MAD-S 1.6, 4 runs (97 to 103 atoms): 181 to 354 s each on 16 vCPUs (AMD EPYC).", "r²SCAN response to a field in the DFT code, 4 runs (97 to 103 atoms): 23 to 28 s each on one H100.", "r²SCAN+rVV10 force constants in the DFT code, along moves proposed by the learned potential PET-MAD-S 1.6, 4 runs (97 to 103 atoms): 164 to 191 s each on 16 vCPUs (AMD EPYC, Intel Xeon)."]}